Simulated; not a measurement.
{"formula": "BaPd2InGa", "space_group": "P4/nmm", "property": "relaxed structure and formation energy", "method": {"name": "r²SCAN", "program": "dft", "known_error": "On alloys and other crystals with few anions or none in our tests, it missed measured formation enthalpies by 0.05 eV per atom and volumes by 1.5% on average. Its competing phases and elements may have used any of our builds. Put on one zero, their energies agreed within 0.13 meV per atom in nine of ten, but about one magnetic run in fifty ended in another state."}, "notes": ["A learned potential took the relaxation's first steps, and DFT finished it. No distortion of lower symmetry was looked for, except any that an order of spins or orbitals brings, so the crystal may be unstable against one.", "The hull is built from a list of measured and predicted phases of these elements, in the same method. Most of those were relaxed by a learned potential and then loosely by DFT, which in a few left the potential's cell as it was.", "In our tests the cohesive energies of 22 transition metals missed by 0.4 eV per atom on average, and a compound carries its elements' errors in proportion.", "The states at the Fermi level are averaged over about 0.1 eV.", "A label such as Pd1 counts that element's sites, in the structure's order.", "Our list of phases has no other structure of this formula, so none was compared."], "structure": {"origin_choice": 2, "cell": {"a": 4.595, "c": 10.77}, "sites": [["Ba", "2c", 0.25, 0.25, 0.2337], ["Pd", "2a", 0.75, 0.25, 0], ["Pd", "2c", 0.25, 0.25, 0.6484], ["In", "2b", 0.75, 0.25, 0.5], ["Ga", "2c", 0.25, 0.25, 0.8925]], "relaxed_in": "r²SCAN", "before_relaxation": {"source": "a calculated one from the Open Quantum Materials Database", "space_group": "P4/nmm", "origin_choice": 2, "cell": {"a": 4.655, "c": 10.809}, "sites": [["Ba", "2c", 0.25, 0.25, 0.2332], ["Pd", "2a", 0.75, 0.25, 0], ["Pd", "2c", 0.25, 0.25, 0.6488], ["In", "2b", 0.75, 0.25, 0.5], ["Ga", "2c", 0.25, 0.25, 0.8922]]}}, "values": {"formation_energy_eV_per_atom": -0.709, "energy_above_hull_meV_per_atom": 31, "cohesive_energy_eV_per_atom": 3.8, "band_gap_eV": 0.0, "states_at_fermi_level_per_eV_per_atom": 0.54, "unenhanced_sommerfeld_coefficient_mJ_per_K2_per_mol_of_atoms": 1.27, "density_g_per_cm3": 7.81, "volume_Å3_per_atom": 22.74, "magnetic_order": "none", "dimensions_of_bonding": 3, "is_polar": false, "nearest_neighbours_Å": {"Pd–Ga": 2.57, "Pd–In": 2.8, "Ba–Pd": 3.41}, "neighbours": {"Ba": "8 Pd (4 at 3.41 and 4 at 3.49 Å), 5 Ga (4 at 3.52 and 1 at 3.67 Å) and 4 In at 3.68 Å", "Pd1": "4 Ga at 2.57 Å, 4 Pd at 3.25 Å and 4 Ba at 3.41 Å", "Pd2": "1 Ga at 2.63 Å, 4 In at 2.80 Å and 4 Ba at 3.49 Å", "In": "4 Pd at 2.80 Å, 4 In at 3.25 Å and 4 Ba at 3.68 Å [distorted cuboctahedron]", "Ga": "5 Pd (4 at 2.57 and 1 at 2.63 Å) and 5 Ba (4 at 3.52 and 1 at 3.67 Å)"}, "shortest_distances_of_other_pairs_Å": {"Ga–Ga": 3.99}, "lowest_mixture_of_other_formulas": [{"formula": "BaPd3Ga2", "space_group": "Imma", "share_of_atoms": 0.6, "formation_energy_eV_per_atom": -0.776, "structure_is_from": "our own calculations"}, {"formula": "BaPdIn2", "space_group": "Cmcm", "share_of_atoms": 0.4, "formation_energy_eV_per_atom": -0.685, "structure_is_from": "the Materials Project"}], "energy_above_that_mixture_meV_per_atom": 31}, "notes_on_the_results": {"notes": ["The formation energy is relative to bcc Ba, fcc Pd (ferromagnetic in r²SCAN, unlike the real metal; the moments lower that metal by about 10 meV per Pd atom), tetragonal In and α-Ga.", "No lower state came from starting with parallel spins."]}, "run_times": {"relaxation_and_ground_state": ["The learned potential PET-MAD, first guess at the structure, which DFT may not use (10 atoms): 17 s on 4 vCPUs (AMD EPYC).", "r²SCAN single point, 5 runs (10 atoms): from 11 s (144 k-points, light settings) to 20 s (384 k-points) on 4 vCPUs (AMD EPYC), summing to 85 s.", "r²SCAN relaxation (10 atoms, 192 k-points, 5 steps): 11 s on 16 vCPUs (AMD EPYC).", "r²SCAN single point with band energies (10 atoms, 196 k-points, bands at 121 k-points): 15 s on 16 vCPUs (AMD EPYC).", "Together these used 14 vCPU-minutes."]}}